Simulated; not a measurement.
{"formula": "CsKCN2", "space_group": "Cm", "property": "Bader charges", "method": {"name": "r²SCAN, with Bader's analysis of the density", "program": "our DFT code", "known_error": "In our tests on over 100 crystals, our DFT code's and VASP's mean charges of an element differed by 0.01 e in the median, and by about 0.3 e at most, in perchlorates, where our DFT code's match a calculation with all the electrons."}, "notes": ["A Bader charge is not an oxidation state: in a salt it's usually smaller, and in an alloy it also counts how the atoms share the space.", "Our own script averages the atoms' charges, and gives any maximum of the density on a bond between two like atoms of a non-metal or metalloid to those atoms.", "The remaining notes are on the crystal's structure and ground state.", "The gap in r²SCAN is typically 20 to 30% too narrow, by our tests."], "structure": {"cell": {"a": 6.408, "b": 6.097, "c": 5.881, "beta": 107.32}, "sites": [["Cs", "2a", 0, 0, 0], ["K", "2a", 0.3715, 0, 0.5746], ["C", "2a", 0.6486, 0, 0.2689], ["N", "2a", 0.5093, 0, 0.0721], ["N", "2a", 0.7888, 0, 0.4666]], "relaxed_in": "r²SCAN", "starting_structure": "a calculated one from the Open Quantum Materials Database"}, "values": {"mean_charges_e": {"Cs": 0.82, "K": 0.85, "C": 1.56, "N": -1.62}, "mean_basin_volumes_Å3": {"Cs": 35.6, "K": 22.3, "C": 7.2, "N": 22.3}}, "ground_state": {"method": "r²SCAN", "program": "our DFT code", "energy_above_hull_meV_per_atom": 38, "magnetic_order": "none"}, "run_times": {"this_property": ["Our DFT code, r²SCAN single point with Bader charges (5 atoms, 360 k-points): 24 s on 4 vCPUs (Intel Xeon)."]}}